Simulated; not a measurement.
{"series": "A radical breaks one of a surface atom's bonds (the etchant: H; the surface: Si(110), with one H on each top Si atom; the site: 1; the atom's end groups at first: H; the atom that the radical attacks: the reacting one; the kind of bond: one to the solid; the earlier steps' gas: H₂)", "what_changes": "the number of earlier steps on that atom, and where an atom has unlike bonds the one that breaks", "about": "These values are gathered from the members' own records, and the series may have further members that aren't given here. A pair of members is compared in the methods that have both. The methods disagree on it if two put it in opposite orders, each by more than any stated margin, and it's otherwise too close to tell if one is within that margin. Signs are counted likewise. A percentage is null where the mean size is within the margin. Agreement between methods doesn't show that they're right.", "quantities": [{"quantity": "the largest rise on the whole way from the reactants to the products, any desorption included, in eV", "methods_and_checks": [{"for": ["0, (*Si)(*SiH)₂SiH, bond to *Si (a back bond)", "1, (*Si)(*SiH)SiH₂, bond to *SiH (a chain bond)"], "about": "Plane-wave PAW DFT on slabs in VASP 6.6.1, with no zero-point terms. A learned potential proposed the structures, r²SCAN+rVV10 converged them, and any other method is a single point on those. For five abstractions of H from silanes and germane by H or Br atoms in the gas, whose measured activation energies are 0.03 to 0.22 eV, r²SCAN+rVV10 and HSE06-D3(BJ) gave no barrier, and CCSD(T) on r²SCAN+rVV10's paths was 67% too low, so all missed our mark. The highest step of one atom's removal didn't predict the measured activation energies of eight whole etches of Si and SiO₂, and missed our mark. Three of those, all by halogens or their atoms, had a stage for which no path to a stable product was found, and the other five were off by 0.8 eV on average (about 80%). These checks, and any counts of repeated searches, are from calculations in our DFT code, another code. The quickest 26 of 28 steps that were searched afresh in both codes had the same sort of outcome, though in one a search found only a part of the path. Their r²SCAN+rVV10 barriers and other energies differed by a mean 0.018 eV (under 2%), and by at most 0.05 eV but for two reaction energies (0.13 and 0.28 eV), whose searches probably found different products. The other 2 weren't compared. RPBE has no dispersion term, so can put a state that dispersion binds, as it does a large adsorbed molecule, far too high. The methods' agreement is therefore also counted without it. A value “on a cluster” is a hybrid's on the slab, corrected to the named method on a cluster that is cut from it, and so isn't independent of that hybrid's."}, {"for": ["0, (*Si)(*SiH)₂SiH, bond to *SiH (a chain bond)", "1, (*Si)(*SiH)SiH₂, bond to *Si (a back bond)", "2, (*Si)SiH₃, bond to *Si (a back bond)"], "about": "Plane-wave PAW DFT on slabs in VASP 6.6.1, with no zero-point terms. A learned potential proposed the structures, r²SCAN+rVV10 converged them, and any other method is a single point on those. For five abstractions of H from silanes and germane by H or Br atoms in the gas, whose measured activation energies are 0.03 to 0.22 eV, r²SCAN+rVV10 and HSE06-D3(BJ) gave no barrier, and CCSD(T) on r²SCAN+rVV10's paths was 67% too low, so all missed our mark. The highest step of one atom's removal didn't predict the measured activation energies of eight whole etches of Si and SiO₂, and missed our mark. Three of those, all by halogens or their atoms, had a stage for which no path to a stable product was found, and the other five were off by 0.8 eV on average (about 80%). These checks, and any counts of repeated searches, are from calculations in our DFT code, another code. The quickest 26 of 28 steps that were searched afresh in both codes had the same sort of outcome, though in one a search found only a part of the path. Their r²SCAN+rVV10 barriers and other energies differed by a mean 0.018 eV (under 2%), and by at most 0.05 eV but for two reaction energies (0.13 and 0.28 eV), whose searches probably found different products. The other 2 weren't compared. RPBE has no dispersion term, so can put a state that dispersion binds, as it does a large adsorbed molecule, far too high. The methods' agreement is therefore also counted without it."}], "members": [{"member": "0, (*Si)(*SiH)₂SiH, bond to *Si (a back bond)", "note": "No saddle was found. Its own record lists a doubt.", "r²SCAN+rVV10": 0.0}, {"member": "0, (*Si)(*SiH)₂SiH, bond to *SiH (a chain bond)", "note": "No path was found. A search for the etchant's first reaction there has a record of its own."}, {"member": "1, (*Si)(*SiH)SiH₂, bond to *Si (a back bond)", "note": "No saddle was found. Its own record lists a doubt. A search for the etchant's first reaction there has a record of its own. Earlier steps pressed their atoms into a tight place, and the value includes the relief of any strain there. Its path was found by leading the etchant in along one line, and a free one may react elsewhere first.", "r²SCAN+rVV10": 0.0}, {"member": "1, (*Si)(*SiH)SiH₂, bond to *SiH (a chain bond)", "note": "No saddle was found. Its own record lists a doubt. Earlier steps pressed their atoms into a tight place, and the value includes the relief of any strain there. Its path was found by leading the etchant in along one line, and a free one may react elsewhere first.", "r²SCAN+rVV10": 0.0}, {"member": "2, (*Si)SiH₃, bond to *Si (a back bond)", "note": "No saddle was found. Its own record lists a doubt. Earlier steps left its group in a pit, and the value includes the relief of any strain there.", "r²SCAN+rVV10": 0.23, "HSE06-D3(BJ)": 0.34, "rev-vdW-DF2": 0.25, "RPBE": 0.0}]}, {"quantity": "the reaction energy, in eV", "methods_and_checks": [{"for": ["0, (*Si)(*SiH)₂SiH, bond to *Si (a back bond)", "1, (*Si)(*SiH)SiH₂, bond to *SiH (a chain bond)"], "about": "Plane-wave PAW DFT on slabs in VASP 6.6.1, with no zero-point terms. A learned potential proposed the structures, r²SCAN+rVV10 converged them, and any other method is a single point on those. For five abstractions of H from silanes and germane by H or Br atoms in the gas, whose measured activation energies are 0.03 to 0.22 eV, r²SCAN+rVV10 and HSE06-D3(BJ) gave no barrier, and CCSD(T) on r²SCAN+rVV10's paths was 67% too low, so all missed our mark. The highest step of one atom's removal didn't predict the measured activation energies of eight whole etches of Si and SiO₂, and missed our mark. Three of those, all by halogens or their atoms, had a stage for which no path to a stable product was found, and the other five were off by 0.8 eV on average (about 80%). These checks, and any counts of repeated searches, are from calculations in our DFT code, another code. The quickest 26 of 28 steps that were searched afresh in both codes had the same sort of outcome, though in one a search found only a part of the path. Their r²SCAN+rVV10 barriers and other energies differed by a mean 0.018 eV (under 2%), and by at most 0.05 eV but for two reaction energies (0.13 and 0.28 eV), whose searches probably found different products. The other 2 weren't compared. RPBE has no dispersion term, so can put a state that dispersion binds, as it does a large adsorbed molecule, far too high. The methods' agreement is therefore also counted without it. A value “on a cluster” is a hybrid's on the slab, corrected to the named method on a cluster that is cut from it, and so isn't independent of that hybrid's."}, {"for": ["0, (*Si)(*SiH)₂SiH, bond to *SiH (a chain bond)", "1, (*Si)(*SiH)SiH₂, bond to *Si (a back bond)", "2, (*Si)SiH₃, bond to *Si (a back bond)"], "about": "Plane-wave PAW DFT on slabs in VASP 6.6.1, with no zero-point terms. A learned potential proposed the structures, r²SCAN+rVV10 converged them, and any other method is a single point on those. For five abstractions of H from silanes and germane by H or Br atoms in the gas, whose measured activation energies are 0.03 to 0.22 eV, r²SCAN+rVV10 and HSE06-D3(BJ) gave no barrier, and CCSD(T) on r²SCAN+rVV10's paths was 67% too low, so all missed our mark. The highest step of one atom's removal didn't predict the measured activation energies of eight whole etches of Si and SiO₂, and missed our mark. Three of those, all by halogens or their atoms, had a stage for which no path to a stable product was found, and the other five were off by 0.8 eV on average (about 80%). These checks, and any counts of repeated searches, are from calculations in our DFT code, another code. The quickest 26 of 28 steps that were searched afresh in both codes had the same sort of outcome, though in one a search found only a part of the path. Their r²SCAN+rVV10 barriers and other energies differed by a mean 0.018 eV (under 2%), and by at most 0.05 eV but for two reaction energies (0.13 and 0.28 eV), whose searches probably found different products. The other 2 weren't compared. RPBE has no dispersion term, so can put a state that dispersion binds, as it does a large adsorbed molecule, far too high. The methods' agreement is therefore also counted without it."}], "members": [{"member": "0, (*Si)(*SiH)₂SiH, bond to *Si (a back bond)", "note": "Its own record lists a doubt.", "r²SCAN+rVV10": -0.94, "CCSD(T) on a cluster": -0.9, "HSE06-D3(BJ)": -0.87, "rev-vdW-DF2": -1.03, "RPBE": -0.88, "ωB97M-V on a cluster": -0.93}, {"member": "0, (*Si)(*SiH)₂SiH, bond to *SiH (a chain bond)", "note": "Its own record lists a doubt. A search for the etchant's first reaction there has a record of its own. It ends as Si49–H85–Si58, with the radical bridging the two atoms whose bond has parted.", "r²SCAN+rVV10": -0.48, "HSE06-D3(BJ)": -0.35, "rev-vdW-DF2": -0.58, "RPBE": -0.3}, {"member": "1, (*Si)(*SiH)SiH₂, bond to *Si (a back bond)", "note": "Its own record lists a doubt. A search for the etchant's first reaction there has a record of its own. Earlier steps pressed their atoms into a tight place, and the value includes the relief of any strain there.", "r²SCAN+rVV10": -1.49, "HSE06-D3(BJ)": -1.37, "rev-vdW-DF2": -1.56, "RPBE": -1.58}, {"member": "1, (*Si)(*SiH)SiH₂, bond to *SiH (a chain bond)", "note": "Its own record lists a doubt. Earlier steps pressed their atoms into a tight place, and the value includes the relief of any strain there.", "r²SCAN+rVV10": -0.95, "CCSD(T) on a cluster": -0.95, "HSE06-D3(BJ)": -0.93, "rev-vdW-DF2": -1.02, "RPBE": -0.72, "ωB97M-V on a cluster": -0.98}, {"member": "2, (*Si)SiH₃, bond to *Si (a back bond)", "note": "Its own record lists a doubt. Earlier steps left its group in a pit, and the value includes the relief of any strain there.", "r²SCAN+rVV10": -1.99, "HSE06-D3(BJ)": -1.71, "rev-vdW-DF2": -2.05, "RPBE": -2.72}], "agreement": {"margin": 0.03, "all methods but CCSD(T) on a cluster and RPBE and ωB97M-V on a cluster": {"on_each_member's_sign": {"agree": 5, "disagree": 0}, "on_each_pair's_order": {"agree": 9, "disagree": 0, "too_close_to_tell": 1}}, "all methods": {"on_each_member's_sign": {"agree": 5, "disagree": 0}, "on_each_pair's_order": {"agree": 9, "disagree": 1}}, "HSE06-D3(BJ) against r²SCAN+rVV10": {"on_each_member's_sign": {"agree": 5, "disagree": 0}, "on_each_pair's_order": {"agree": 9, "disagree": 0, "too_close_to_tell": 1}, "mean_difference": 0.124, "mean_absolute_difference_as_percent_of_the_mean_size": 10.6, "mean_absolute_difference_in_changes_between_members_as_percent_of_their_mean_size": 16.2}, "rev-vdW-DF2 against r²SCAN+rVV10": {"on_each_member's_sign": {"agree": 5, "disagree": 0}, "on_each_pair's_order": {"agree": 9, "disagree": 0, "too_close_to_tell": 1}, "mean_difference": -0.078, "mean_absolute_difference_as_percent_of_the_mean_size": 6.7, "mean_absolute_difference_in_changes_between_members_as_percent_of_their_mean_size": 2.8}, "RPBE against r²SCAN+rVV10": {"on_each_member's_sign": {"agree": 5, "disagree": 0}, "on_each_pair's_order": {"agree": 9, "disagree": 0, "too_close_to_tell": 1}, "mean_difference": -0.07, "mean_absolute_difference_as_percent_of_the_mean_size": 22.1, "mean_absolute_difference_in_changes_between_members_as_percent_of_their_mean_size": 61.3}, "CCSD(T) on a cluster against r²SCAN+rVV10": {"on_each_member's_sign": {"agree": 2, "disagree": 0}, "on_each_pair's_order": {"agree": 0, "disagree": 0, "too_close_to_tell": 1}, "mean_difference": 0.02, "mean_absolute_difference_as_percent_of_the_mean_size": 2.1, "mean_absolute_difference_in_changes_between_members_as_percent_of_their_mean_size": null}, "ωB97M-V on a cluster against r²SCAN+rVV10": {"on_each_member's_sign": {"agree": 2, "disagree": 0}, "on_each_pair's_order": {"agree": 0, "disagree": 0, "too_close_to_tell": 1}, "mean_difference": -0.01, "mean_absolute_difference_as_percent_of_the_mean_size": 2.1, "mean_absolute_difference_in_changes_between_members_as_percent_of_their_mean_size": null}}}]}